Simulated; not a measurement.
{"formula": "Y4IrSe2S", "space_group": "Imma", "property": "orbital make-up of the electronic states", "method": {"name": "r²SCAN, with Löwdin's projections of the states", "program": "our DFT code", "known_error": "In our tests on 61 crystals, our DFT code and VASP agreed within 0.05 eV on a centre and 1 point on a share nine times in ten, but another choice of orbitals often changes a share by 10 to 60% of itself, and typically moves a centre by 0.1 eV, or by 0.3 for an early metal's d and 0.7 for a metal's p."}, "notes": ["Our DFT code projects the states on free atoms' orbitals, made orthogonal by Löwdin's method, and our own script averages over energy, so counts and shares are approximate.", "A shell's centre is the mean energy of the middle 80% of its filled states, over all its element's atoms, and its marks are the means around their 10% and 90% points. Its count includes its share of the bonds, so a formally empty shell has one too.", "Energies are from the Fermi level, and states are counted down to −12 eV, or −17 for Y 4d, Se 4p and S 3p. A shell may have gaps between its marks, so its centre is a mean and needn't be a level. Weight in a distant band can pull a mark far out, and the centre too.", "Densities of states are of both spins, and are converged to about 5%, except beside narrow peaks and in dips. Those at the Fermi level are averaged over about 0.1 eV, so beside a steep edge they take in its tail.", "The rest of the states lies in shells that aren't named, such as most elements' outer s, or in no orbital, as between the atoms. Most metals' empty p shells aren't projected on, so their neighbours' counts and shares take in part of that weight.", "The d shell of Y is wide enough to take in part of the neighbours' states, so its weight in the filled states and at the Fermi level can be too high.", "These states are calculated without spin–orbit coupling, which would split Ir 5d and Se 4p."], "values": {"filled_shells": {"Y 4d": {"electrons_per_atom": 2.0, "centre_eV": -3.23, "lower_mark_eV": null, "upper_mark_eV": -0.2}, "Ir 5d": {"electrons_per_atom": 8.1, "centre_eV": -2.66, "lower_mark_eV": -3.5, "upper_mark_eV": -2.3}, "Se 4p": {"electrons_per_atom": 4.7, "centre_eV": -4.47, "lower_mark_eV": -5.7, "upper_mark_eV": -3.1}, "S 3p": {"electrons_per_atom": 4.7, "centre_eV": -5.04, "lower_mark_eV": -5.9, "upper_mark_eV": -3.9}}, "states_at_the_fermi_level_per_eV_per_atom": 0.62, "mean_states_per_eV_per_atom_in_ranges_from_the_fermi_level": {"−1.5 to 0 eV": 0.25, "−0.3 to 0 eV": 0.69, "0 to 0.3 eV": 0.54, "0 to 1.5 eV": 0.47}, "shares_at_the_fermi_level_percent": {"Y 4d": 74, "Ir 5d": 4, "Se 4p": 4, "S 3p": 2, "the rest": 16}, "states_at_the_fermi_level_per_eV_per_atom_of_its_element": {"Y 4d": 0.91, "Ir 5d": 0.22, "Se 4p": 0.096, "S 3p": 0.075}}, "structure": {"cell": {"a": 8.002, "b": 8.201, "c": 11.595}, "sites": [["Y", "8h", 0, 0.0239, 0.2531], ["Y", "8i", 0.2421, 0.25, 0.4908], ["Ir", "4c", 0.25, 0.25, 0.25], ["Se", "4a", 0, 0, 0], ["Se", "4d", 0.25, 0.25, 0.75], ["S", "4b", 0, 0, 0.5]], "relaxed_in": "r²SCAN", "starting_structure": "a calculated one from the Alexandria database"}, "ground_state": {"method": "r²SCAN", "program": "our DFT code", "energy_above_hull_meV_per_atom": 26, "magnetic_order": "none"}, "notes_on_the_results": {"notes": ["Part of Y 4d lies far down, among the s bands, which pull its lower mark down to −8.6 eV, so that isn't given as a value.", "Within 1.5 eV of the Fermi level the density of states, per eV and atom and averaged over about 0.1 eV, is highest (0.71) at −0.20 eV. It stays above half of that from −0.47 to +0.68 eV. Unaveraged, it is under 0.002, as in a gap or a very light band, from about −1.67 to −1.07 eV."]}, "run_times": {"this_property": ["Our DFT code, r²SCAN single point with density of states (16 atoms, 6×6×6 k-mesh, 12×12×12 k-mesh for the density of states): 98 s on 16 vCPUs (Intel Xeon)."]}}